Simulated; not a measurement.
{"formula": "BaBiO2I", "space_group": "Cmcm", "property": "refractive index and optical absorption", "method": {"name": "r²SCAN with spin–orbit coupling, by independent particles, with the shift that would give HSE06's gap without the coupling, and without excitons, local fields or phonons", "program": "dft", "known_error": "In our tests it missed 15 measured gaps of compounds of Tl, Pb or Bi by 0.4 eV on average, mostly too low, and eight refractive indices were 4% too high."}, "notes": ["Each transition is smeared by 0.1 eV, which limits how well an onset is placed.", "The remaining notes are on the crystal's structure and ground state.", "With spin–orbit coupling a gap in r²SCAN is usually too narrow, so it needn't be nearer the real one than the gap without."], "values": {"refractive_index_at_long_wavelengths": 2.11, "electronic_permittivity": 4.45, "refractive_index_at_589_nm": 2.19, "refractive_index_at_589_nm_by_polarisation": {"along a": 2.2, "along b": 2.11, "along c": 2.25}, "birefringence_at_long_wavelengths": 0.125, "birefringence_at_589_nm": 0.139, "abbe_number": 20, "onset_of_direct_absorption_at_1_per_μm_eV": 3.95, "onset_above_band_gap_eV": 0.26, "onset_of_direct_absorption_at_10_per_μm_eV": 4.42, "direct_absorption_at_589_nm_per_μm": 0, "efficiency_of_an_ideal_solar_cell_0.5_μm_thick_by_direct_absorption_percent": 0.1}, "structure": {"cell": {"a": 6.11, "b": 14.274, "c": 5.864}, "sites": [["Ba", "4c", 0, 0.1009, 0.25], ["Bi", "4c", 0, 0.432, 0.25], ["O", "8e", 0.2785, 0, 0], ["I", "4c", 0, 0.7527, 0.25]], "relaxed_in": "r²SCAN", "starting_structure": "a measured one from the Crystallography Open Database"}, "ground_state": {"method": "r²SCAN", "program": "dft", "energy_above_hull_meV_per_atom": 0, "magnetic_order": "none"}, "notes_on_the_results": {"notes": ["Every transition is moved up by 0.59 eV, which without the coupling would make the least direct gap 4.22 eV, as in HSE06. The coupling narrows r²SCAN's least direct gap by 0.35 eV, to 3.27 eV, which the shift makes 3.87 eV. It narrows r²SCAN's band gap by 0.30 eV, and the same change turns the 4.00 eV in HSE06 into 3.70 eV.", "Some polarisation reaches 1 per μm at 3.90 eV, and at 4.07 eV all of them do, a spread of 0.17 eV. By axis, it is first reached at 3.90 eV along a, 3.99 eV along b and 4.07 eV along c.", "Up to 11 eV, the mean ε₂, smoothed, has peaks of 5.9 at 5.9 eV, 6.2 at 6.7 eV and 5.9 at 8.5 eV.", "Without the coupling, by the same functional and shift, absorption would reach 1 per μm at 4.42 eV, which is 0.42 eV above its band gap of 4.00 eV; the spread between polarisations would be 0.22 eV; the index at 589 nm would be 2.16; the Abbe number would be 22.4; a film's efficiency would be 0.0%.", "The remaining notes are on the crystal's structure and ground state.", "Without spin–orbit coupling, a wide gap in r²SCAN of an oxide of Bi is typically within about 10% of the measured edge of absorption."]}, "run_times": {"this_property": ["HSE06 single point with band energies (10 atoms, 24 k-points, bands at 5 k-points): 15 s on 16 vCPUs (AMD EPYC).", "r²SCAN+SOC single point with band energies (10 atoms, 36 k-points, with a search for the band edges over many further k-points): 12 s on 16 vCPUs (AMD EPYC).", "r²SCAN+SOC single point with independent-particle optics (10 atoms, 162 k-points, 4,374-point k-mesh for the optics, 114 empty bands): 37 min on 32 vCPUs (AMD EPYC).", "r²SCAN single point with independent-particle optics (10 atoms, 162 k-points, 4,374-point k-mesh for the optics, 57 empty bands): 3.5 min on 16 vCPUs (AMD EPYC).", "r²SCAN single point with independent-particle optics (10 atoms, 64 k-points, 57 empty bands): 3.8 min on 4 vCPUs (AMD EPYC).", "Together these used 21 vCPU-hours."]}}